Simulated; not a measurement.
{"formula": "Cu2MgSiSeS3", "space_group": "Cm", "property": "point defect", "of": {"defect": "Mg vacancy"}, "method": {"name": "r²SCAN supercell at one k-point, searched from several starting structures in PBEsol, corrected for its size, and set against HSE06's band edges", "program": "VASP 6.6.1, with our DFT code for the band edges and the permittivity, and pydefect 0.10.1 for the correction"}, "notes": ["Charges from +2 to −2 were calculated, in a supercell of 48 atoms whose images lie 10.1 Å apart. There, at one mean-value k-point, away from Γ, VASP relaxed 27 defect structures with PBEsol, and then, with r²SCAN, the best at each charge that the defect held. A relaxation stops, often at its first step in the second functional, once it is predicted to gain under 4 meV more in the first or 8 meV in the second, and that gain is counted. One that runs out of steps may have up to 50 meV left. The size correction (after Kumagai and Oba) uses a static permittivity of 8.4 to 8.6 by axis.", "The remaining notes are on the crystal's structure and ground state.", "r²SCAN puts Cu's and Ag's filled d levels too high, so such a compound's gap is typically 0.6 to 1.1 eV too narrow, and can close."], "caution": "Some of these results are doubtful; see the notes after them.", "structure": {"cell": {"a": 7.73, "b": 7.718, "c": 6.441, "beta": 126.28}, "sites": [["Cu", "4b", 0, 0.236, 0], ["Mg", "2a", 0.4921, 0, 0.4727], ["Si", "2a", 0.9837, 0, 0.4826], ["Se", "2a", 0.3494, 0, 0.746], ["S", "2a", 0.8867, 0, 0.7336], ["S", "4b", 0.3639, 0.2769, 0.234]], "relaxed_in": "r²SCAN", "starting_structure": "a calculated one from the Open Quantum Materials Database"}, "values": {"host_band_gap_eV": 2.69, "stable_charges": [0, -1, -2], "transition_levels": [{"charges": "0/-1", "above_valence_band_eV": 0.11, "below_conduction_band_eV": 2.58, "kind": "probably a shallow acceptor"}, {"charges": "-1/-2", "above_valence_band_eV": 0.52, "below_conduction_band_eV": 2.17}], "formation_energy_with_fermi_level_at_valence_band_top_eV": {"+2": 2.82, "0": 2.46, "-1": 2.56, "-2": 3.09}, "formation_energy_with_fermi_level_in_mid_gap_eV": 0.4, "growth_for_these_energies": {"favours_the_defect": "most", "chemical_potentials_from_elements_at_0_K_eV": {"Mg": -2.5}, "in_equilibrium_with": ["the phases into which the crystal would decompose, in its place", "elemental Cu", "solid Cu₃SiS₄ from Alexandria", "solid Mg₂SiS₄ from the Materials Project"]}, "unpaired_electrons": {"0": null, "-1": 1, "-2": 0}}, "ground_state": {"method": "r²SCAN", "program": "our DFT code", "energy_above_hull_meV_per_atom": 15, "magnetic_order": "none"}, "notes_on_the_results": {"notes": ["Aligned by the mean electrostatic potential, HSE06's valence-band top lies 0.72 eV below r²SCAN's, and its conduction-band bottom 0.07 eV above r²SCAN's, whose gap is 1.89 eV with the supercell's settings. Unless it is said below, a deep level stays put while those edges move, so its depth changes by that edge's shift.", "No positive state was found to be stable in the gap (though the crossing (+2/0) lies only 0.18 eV inside the valence band). At a charge of 0 and −1 the hole has a wide orbital made of the band's own states, so that hole's energy is counted from the valence-band top, and moves with it from r²SCAN to HSE06.", "At a charge of −2, its 3 nearest S (at first 2.47 Å away) move about 0.05 Å inwards, and its nearest Se (at first 2.57 Å away) moves about 0.15 Å inwards. At a charge of −1, with one unpaired electron, its 3 nearest S (at first 2.47 Å away) move about 0.05 Å inwards, and its nearest Se (at first 2.57 Å away) moves about 0.15 Å inwards. At a charge of 0, with two unpaired electrons, its 3 nearest S (at first 2.47 Å away) move about 0.1 Å inwards, and its nearest Se (at first 2.57 Å away) moves about 0.2 Å inwards.", "At a charge of +2 it or the atoms near it can rearrange, but the best such structure that was found misses being stable by 0.36 eV where it comes nearest: one Se atom nearby moves 2.9 Å, into the empty site, and then has 3 S at 2.26 to 2.67 Å.", "These energies put the crystal 15 meV per atom above its competing phases of other formulas, which is within the functional's error, so it is taken as level with them, which narrows the chemical potentials' range or fixes them.", "The following capture's numbers are only for information, and aren't settled, since a carrier has a wide orbital, which so small a cell confines. At a charge of −1 the defect can capture an electron from the conduction-band bottom, which frees 2.16 eV. The atoms then move, by 0.7 amu^½ Å in mass-weighted distance, and give 0.08 eV to phonons, so the emission peaks at 2.09 eV. Of that relaxation, 0.06 eV is the correction for the cell's size, mostly for the ions' polarisation beyond it. The motion and its forces are only those within the cell. They relax too little within the cell for the phonons' energy to be told from noise, but by a classical estimate the band is 0.15 eV wide at half its height at 300 K. As it came, that energy is 30 meV, for a Huang–Rhys factor of 2.7, which is only for information. The two states' parabolas cross 13.7 eV up, which is the classical barrier to capture without light. Any error in HSE06's gap passes into these energies.", "At a charge of +1 and 0 at least one starting structure didn't settle, or rearranged the whole cell, and is left out. At a charge of 0 or above, the vacancy's holes can bond the anions around it in many ways. So further starting structures brought those anions together, or moved one towards the empty site. The most promising new structures, if any, were also relaxed in r²SCAN, and count where it finds them clearly lower. A still lower one isn't ruled out. The spin isn't settled, since with no unpaired electrons the charge of 0 lies only about 0.04 eV higher than with two.", "With the Fermi level less than 1.14 eV below the conduction-band bottom its energy is below zero, so it would form until it had pushed the Fermi level back.", "The level (0/−1) is probably shallow, since nearly all of its depth is the correction for the cell's size. Each charge's spin was chosen at a k-point that splits degenerate levels, and in PBEsol unless another came close there, so a higher one may be the true one. Only the nearest neighbours are listed, so longer bonds may be left out. HSE06 often makes so wide a gap too narrow, by a few tenths of an eV or, in the widest, by over 2 eV, so levels may lie further from one edge or both than is given, and one just inside the true gap may be missed. The edges' error also passes into the formation energies of charged states, and of those with a shallow or localised carrier."], "on_the_method": {"known_error": "This sort of defect wasn't checked systematically, but donors' levels deeper than 0.1 eV were 0.4 eV from measured ones on average, and anion vacancies' 0.6 eV; formation energies were 0.5 eV off for Schottky and Frenkel pairs, nearly all in halides, and a like calculation of neutral oxygen vacancies was 0.8 eV off."}}, "run_times": {"this_property": ["Our DFT code, r²SCAN single point (8 atoms, 60 k-points): 10 s on 4 vCPUs (AMD EPYC).", "Our DFT code, HSE06 single point with band energies (8 atoms, 60 k-points, bands at 3 k-points): 53 s on 16 vCPUs (AMD EPYC).", "Our DFT code, r²SCAN single point with band energies (8 atoms, 128 k-points, bands at 4 k-points): 16 s on 4 vCPUs (AMD EPYC).", "Our DFT code, r²SCAN DFPT Γ-point phonons, permittivity and Born charges with their ground state (8 atoms, 100 k-points, further k-points of its own for the field's response): 38 s on 16 vCPUs (AMD EPYC).", "pydefect, finite-size charge corrections, 21 runs: 2 to 3 s each on 4 vCPUs (AMD EPYC), summing to 45 s.", "Its runs, timed or not, include those on the perfect crystal, and any on an element, but not those behind its hull of competing phases."]}}